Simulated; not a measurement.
{"formula": "Cs2NpF7", "space_group": "C2/c", "property": "electric field gradients and quadrupole couplings", "method": {"name": "r²SCAN+U (U = 1 eV on Np)", "program": "dft", "known_error": "In our tests on 74 crystals, none a known magnet or with a U, 83 quadrupole couplings lay typically 10% from the measured ones, but small ones can be far off, and in four salts with nearly degenerate d orbitals Fe's Mössbauer splittings were mostly 1.6 to 3 times too large."}, "notes": ["The gradients are for atoms at rest. Vzz is the tensor's principal value of largest size. A coupling is the size of eQVzz/h, for the isotope's tabulated quadrupole moment Q (Stone, IAEA, INDC(NDS)-0833, 2021). A site's number counts its element's sites in the structure's order.", "Spin–orbit coupling is left out, which can move the gradients at and beside Np. In our tests it moved some heavy elements' by next to nothing, and Bi's in Bi₂Se₃ by over half.", "The gradients are those of the magnetic state, whose order, uneven filling of the orbitals or slight distortion can give a site a gradient or an asymmetry that the structure's symmetry forbids. Where it makes a site's atoms differ, the largest is given. An NQR line leaves out the hyperfine field of that order, which would split it.", "The remaining notes are on the crystal's structure and ground state.", "The ground state's moments on neptunium are the spins alone, without the orbital moments that spin–orbit coupling brings. The real moments on neptunium, and their order, may be quite different, or they may vanish.", "With spin–orbit coupling a gap in r²SCAN+U is usually too narrow, so it needn't be nearer the real one than the gap without.", "r²SCAN+U can choose the wrong magnetic order, or give one to a crystal that really has none."], "caution": "Some of these results are doubtful; see the notes after them.", "values": {"sites": {"Cs": {"Vzz_1e21_V_per_m2": 3.28, "asymmetry": 0.95, "Vzz_axis": "at 89° to its shortest bond (to F)", "isotope": "133Cs", "quadrupole_coupling_size_MHz": 0.272, "highest_NQR_line_MHz": 0.053}, "Np": {"Vzz_1e21_V_per_m2": null}, "F1": {"Vzz_1e21_V_per_m2": 5.11, "asymmetry": 0.28}, "F2": {"Vzz_1e21_V_per_m2": 5.54, "asymmetry": 0.41}, "F3": {"Vzz_1e21_V_per_m2": 5.58, "asymmetry": 0.34}, "F4": {"Vzz_1e21_V_per_m2": 5.92, "asymmetry": 0.36}}}, "structure": {"cell": {"a": 15.191, "b": 7.294, "c": 8.553, "beta": 128.41}, "sites": [["Cs", "8f", 0.1695, 0.0145, 0.2218], ["Np", "4e", 0, 0.547, 0.25], ["F", "4e", 0, 0.8477, 0.25], ["F", "8f", 0.1036, 0.3065, 0.415], ["F", "8f", 0.0707, 0.3783, 0.0495], ["F", "8f", 0.1607, 0.3802, 0.8424]], "relaxed_in": "r²SCAN+U (U = 1 eV on Np)", "starting_structure": "a calculated one from the Alexandria database"}, "ground_state": {"method": "r²SCAN+U", "program": "dft", "energy_above_hull_meV_per_atom": 0, "magnetic_order": "ferromagnetic", "kind_of_order_is_decided_in_this_method": false}, "notes_on_the_results": {"notes": ["In 10²¹ V/m², Vzz comes out as +56.3 (asymmetry 0.10) at Np. That isn't given as a value, since the f shell may be partly filled, and this calculation can't be relied on for which of its orbitals are filled.", "Where the asymmetry is near 1, Vzz's sign and axis say little.", "The remaining notes are on the crystal's structure and ground state.", "The crystal's relaxation moved far from the starting structure.", "The magnetic order is undecided, since the lowest states are too close to rank with confidence.", "The gap depends on the order: in r²SCAN+U and on the same k-points, another state, with opposed spins and no net moment, has a gap that is 0.11 eV wider.", "The electrons with a U may settle in several states, and this is the lowest that a search found in this cell."]}, "run_times": {"this_property": ["r²SCAN+U single point with electric field gradients (20 atoms, 120 k-points, spin-polarised): 42 s on 16 vCPUs (Intel Xeon)."]}}